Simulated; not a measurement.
{"formula": "CsCuF4", "space_group": "I4/mcm", "property": "Bader charges", "method": {"name": "r²SCAN, with Bader's analysis of the density", "program": "our DFT code", "known_error": "In our tests on over 100 crystals, our DFT code's and VASP's mean charges of an element differed by 0.01 e in the median, and by about 0.3 e at most, in perchlorates, where our DFT code's match a calculation with all the electrons."}, "notes": ["A Bader charge is not an oxidation state: in a salt it's usually smaller, and in an alloy it also counts how the atoms share the space.", "Our own script averages the atoms' charges, and gives any maximum of the density on a bond between two like atoms of a non-metal or metalloid to those atoms.", "The remaining notes are on the crystal's structure and ground state.", "A real form can lie above another if it is made at high pressure or temperature. DFT can also misrank two forms, as r²SCAN puts rutile above anatase, and hcp Co above bcc.", "In our tests on oxides and fluorides of Cu or Ag that is beyond divalent, the gap in r²SCAN was typically 45 to 65% narrower than HSE06's, which may itself be too wide."], "values": {"mean_charges_e": {"Cs": 0.96, "Cu": 1.57, "F": -0.63}, "mean_basin_volumes_Å3": {"Cs": 35.4, "Cu": 11.0, "F": 16.8}}, "structure": {"cell": {"a": 6.203, "c": 12.261}, "sites": [["Cs", "4a", 0, 0, 0.25], ["Cu", "4d", 0, 0.5, 0], ["F", "16l", 0.1415, 0.6415, 0.1005]], "relaxed_in": "r²SCAN", "starting_structure": "a calculated one from the Materials Project"}, "ground_state": {"method": "r²SCAN", "program": "our DFT code", "energy_above_hull_meV_per_atom": 62, "magnetic_order": "none"}, "notes_on_the_results": {"notes": ["The basins leave out 4% of the cell, where the density is under 0.001 electrons per bohr³.", "The remaining notes are on the crystal's structure and ground state.", "The crystal lies 62 meV per atom above another structure of this formula, one from our own calculations in space group P4/mmm."]}, "run_times": {"this_property": ["Our DFT code, r²SCAN single point with Bader charges (12 atoms, 200 k-points): 15 s on 4 vCPUs (AMD EPYC)."]}}